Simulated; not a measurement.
{"formula": "LuAg3Au", "space_group": "I4/m", "property": "random alloy", "of": {"alloy": "Lu(Ag1-xAux)4", "x": 0.25}, "method": {"name": "r²SCAN on a special quasirandom cell of 60 atoms, at 0 K and without the entropy of mixing", "program": "The DFT code, and icet 4.0 for the arrangement", "known_error": "We have no test on such alloys, and in our tests on eight alloys of two metals, the mixing energy missed the measured or fitted one by 17 meV per atom on average, and by 48 in Cu–Au."}, "notes": ["Neither end member was found to have moments, and the cell was calculated without spin.", "The distances are means over each shared site's 12 nearest atoms.", "The formation energy is relative to hcp Lu (ferromagnetic in r²SCAN, unlike the real metal; the moments lower that metal by about 25 meV per Lu atom), fcc Ag and fcc Au."], "structure": {"cell": {"a": 6.694, "c": 4.15}, "sites": [["Lu", "2a", 0, 0, 0], [{"Ag": 0.75, "Au": 0.25}, "8h", 0.1974, 0.4022, 0]], "relaxed_in": "r²SCAN", "starting_structure": "one between the relaxed LuAg4 and LuAu4, both begun in the structure of LuAg4, which is a measured one from the Crystallography Open Database"}, "values": {"mixing_energy_meV_per_atom": -32.6, "interaction_parameter_eV_per_shared_site": -0.217, "formation_energy_eV_per_atom": -0.338, "density_g_per_cm3": 12.42, "volume_Å3_per_atom": 18.59, "volume_above_vegards_law_percent": 0.0, "mean_nearest_neighbour_distances_Å": {"Lu–Ag": 3.0, "Lu–Au": 2.93, "Ag–Ag": 2.96, "Ag–Au": 2.98, "Au–Au": 3.02}}, "ground_state": {"method": "r²SCAN", "program": "dft", "energy_above_hull_meV_per_atom": 50}, "notes_on_the_results": {"notes": ["Among measured and predicted phases the hull is of LuAgAu (I4mm) and Ag, and lies 83 meV per atom below the end members in this structure, from which the mixing energy is taken.", "The mixing energy takes the end members on the cell's own k-points, and would be −32.1 meV per atom with them on their usual meshes. In our tests on small cells of metals, the k-points left errors of up to 4 meV per atom in the mixing energy.", "The structure is the supercell's average, in LuAg4's symmetry, and the atoms lie up to 0.09 Å from its sites. A learned potential took the relaxation's first steps, and DFT finished it."]}, "run_times": {"this_property": ["r²SCAN single point, 7 runs: from 8 s (5 atoms, 96 k-points, spin-polarised) to 20 s (10 atoms, 180 k-points, spin-polarised, light settings) on 4 vCPUs (AMD EPYC), summing to 87 s.", "r²SCAN single point, 2 runs (10 atoms, 180 k-points, spin-polarised, light settings): 10 to 16 s each on 16 vCPUs (AMD EPYC).", "r²SCAN relaxation (5 atoms, 384 k-points, 6 steps): 17 s on 4 vCPUs (AMD EPYC).", "r²SCAN single point with band energies (5 atoms, 500 k-points, bands at 366 k-points): 26 s on 4 vCPUs (AMD EPYC).", "The learned potential PET-MAD, first guess at the structure, which DFT may not use (5 atoms): 10 s on 4 vCPUs (Intel Xeon).", "r²SCAN single point, 6 runs (5 atoms): from 7 s (360 k-points, light settings) to 19 s (1,215 k-points) on 4 vCPUs (Intel Xeon), summing to 68 s.", "r²SCAN single point, 3 runs: from 22 s (5 atoms, 1,152 k-points) to 5.3 min (60 atoms, 96 k-points) on 16 vCPUs, summing to 6.8 min.", "r²SCAN relaxation, 2 runs (5 atoms): 12 s (180 k-points, 5 steps) and 17 s (384 k-points, 6 steps) on 4 vCPUs (Intel Xeon).", "r²SCAN relaxation (60 atoms, 36 k-points, 4 steps): 11 min on 16 vCPUs (Intel Xeon).", "r²SCAN single point with band energies (5 atoms, 500 k-points, bands at 366 k-points): 24 s on 4 vCPUs (Intel Xeon).", "The learned potential PET-MAD, relaxations of the shaken end members, with the choice of their supercell (60 atoms): 19 s on 4 vCPUs (Intel Xeon).", "icet and the learned potential PET-MAD, search for a special quasirandom structure, and its relaxation to start DFT from (60 atoms): 32 s on 4 vCPUs (Intel Xeon).", "Together these used 5.3 vCPU-hours.", "Its runs, timed or not, include those on its pure end members."]}}